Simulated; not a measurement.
{"material": "amorphous Si₈₃P₁₇ oxide", "nominal_atomic_percent": {"O": 67.59, "P": 5.51, "Si": 26.9}, "how_its_cells_were_made": "The learned potential PET-MAD-S 1.6 cooled 6 melts of about 101 atoms (starting temperature 4400 to 4500 K) at 98 to 99 K/ps, with its pressure corrected to DFT's, to 45% of their starting temperature, and then to 300 K in a few ps. VASP, in r²SCAN+rVV10 without spin, then relaxed each glass's atoms and volume at 0 K. Springs kept the hot anions from pairing. So fast a quench leaves more disorder than a real glass has, and the composition may really crystallise or unmix.", "cell": "Number 6 of 6. One cell's values scatter about the glass's.", "atoms_in_the_cell": {"O": 69, "P": 6, "Si": 27}, "structure": {"method": "A learned potential's quench, last relaxed in r²SCAN+rVV10 by our DFT code.", "cubic_cell_side_angstrom": 11.385, "positions_angstrom": {"O": [[4.77, 11.31, 1.46], [5.23, 3.89, 10.27], [2.74, 6.13, 7.22], [6.69, 9.91, 7.05], [5.86, 8.32, 3.51], [9.94, 0.55, 5.17], [5.52, 8.41, 0.49], [1.89, 3.77, 8.28], [0.53, 2.66, 6.6], [5.1, 7.7, 6.93], [1.83, 1.25, 11.04], [4.78, 5.86, 8.7], [6.88, 4.35, 3.28], [2.99, 2.05, 6.18], [7.31, 7.68, 5.65], [11.12, 11.34, 0.4], [3.07, 1.04, 3.14], [5.0, 10.13, 5.2], [8.11, 9.52, 4.03], [10.01, 9.54, 2.3], [10.7, 5.94, 2.43], [5.85, 5.98, 1.39], [9.11, 4.97, 7.22], [3.58, 1.43, 8.73], [2.57, 3.46, 2.34], [1.35, 2.41, 4.31], [9.23, 5.07, 4.38], [8.25, 2.54, 7.39], [3.33, 8.25, 8.65], [1.78, 5.9, 9.69], [10.83, 3.25, 8.89], [3.65, 7.64, 4.63], [7.91, 8.31, 10.78], [8.14, 7.02, 3.15], [9.47, 6.56, 9.32], [1.19, 1.37, 8.64], [7.2, 4.29, 5.88], [5.65, 1.67, 11.13], [5.22, 3.49, 1.39], [3.54, 9.8, 3.2], [4.45, 5.23, 3.48], [1.9, 10.51, 9.13], [3.8, 6.55, 11.13], [1.86, 6.0, 3.46], [0.17, 5.6, 7.65], [0.71, 8.4, 8.34], [1.38, 6.13, 0.83], [7.44, 3.47, 0.12], [2.05, 10.85, 1.36], [1.82, 8.31, 10.74], [0.9, 1.56, 1.99], [10.36, 7.67, 4.24], [0.23, 9.99, 4.3], [7.0, 4.56, 8.36], [0.81, 8.14, 2.45], [3.79, 11.21, 10.47], [6.33, 10.57, 10.76], [7.35, 7.73, 8.31], [10.78, 10.1, 6.81], [8.5, 2.57, 4.34], [4.82, 3.38, 7.63], [7.2, 0.42, 5.23], [8.58, 0.39, 2.96], [3.71, 7.33, 2.12], [1.16, 0.39, 5.79], [7.53, 9.81, 1.5], [5.21, 0.82, 6.78], [9.57, 9.15, 8.93], [10.04, 7.52, 7.0]], "P": [[1.53, 1.87, 5.76], [7.93, 3.95, 7.26], [0.67, 2.75, 8.31], [2.06, 2.21, 2.85], [1.02, 0.5, 0.75], [6.02, 3.15, 0.05]], "Si": [[4.76, 7.08, 0.92], [10.65, 8.83, 7.76], [2.19, 6.74, 10.99], [5.6, 4.75, 2.41], [1.65, 5.4, 8.19], [8.57, 7.94, 9.37], [3.41, 6.49, 3.48], [11.13, 10.93, 5.51], [6.06, 11.03, 6.06], [7.36, 8.1, 4.09], [8.58, 10.21, 2.62], [4.51, 8.97, 4.17], [3.98, 7.0, 7.86], [8.52, 0.98, 4.47], [2.51, 0.56, 9.63], [4.2, 1.91, 7.37], [5.13, 0.15, 11.25], [5.43, 4.4, 8.74], [11.05, 8.85, 3.32], [0.84, 6.51, 2.29], [3.4, 11.06, 2.25], [9.6, 6.39, 3.54], [1.96, 8.92, 9.24], [6.62, 8.27, 7.0], [7.95, 4.07, 4.44], [6.85, 9.25, 0.16], [10.05, 6.11, 7.85]]}}, "density": {"method": "The volume that VASP's r²SCAN+rVV10 gave after the learned potential's quench.", "known_error": "It was 4% from the measured density (root mean square) in 45 oxide glasses and dense films.", "g_per_cm3": 2.3}, "thermal_conductivity": {"method": "Calculated by the harmonic theory of Allen and Feldman, in r²SCAN+rVV10 without spin, by our plane-wave PAW DFT code. That relaxed the cell's atoms again at its volume, to 0.003 eV/Å, and found its force constants by perturbation theory, at 500 eV and Γ. They were interpolated to 4×4×4 wavevectors, with the long-ranged forces of the Born charges. A mode's diffusivity sums its couplings to the others by the heat flux, and we gave that sum's delta function a Gaussian's standard deviation of 1.5 meV, which is four spacings of the lower half of the modes. The modes have Bose–Einstein statistics, and the structure is frozen at every temperature. Anharmonicity, the long free paths of sound waves, any electrons' heat and a film's interfaces are left out.", "known_error": "It usually reads low, and it failed its check on films. For about 55 bulk oxide glasses at room temperature, it gave a median 0.8 of the measured value, and 0.65 to 1.1 for eight in ten. About a quarter of those were measured as diffusivities, which we multiplied by our own heat capacities. For 19 oxide and nitride films the median was 0.8 too, but that range was 0.5 to 1.6, and it predicted the changes between one laboratory's films no better than assuming none. In–Zn and In–Ga–Zn oxides read 0.45 to 0.75, and no oxide of Hf or Zr could be checked. Other temperatures are nearly unchecked, and the cold values can be much lower still, as Si₃N₄'s was at 100 K.", "at_300_k_w_per_m_k": 0.863, "along_x_y_and_z_at_300_k_w_per_m_k": [0.86, 0.9, 0.828], "by_temperature_w_per_m_k": {"100 K": 0.414, "150 K": 0.584, "200 K": 0.706, "250 K": 0.795, "300 K": 0.863, "400 K": 0.956, "500 K": 1.02, "600 K": 1.05}}, "dielectric_response": {"method": "Perturbation theory in r²SCAN+rVV10 by our DFT code, on a shifted 2×2×2 mesh, with the ions' part from the harmonic modes at Γ. One soft mode can dominate that part in a cell.", "known_error": "These weren't themselves checked against measurements. In 356 oxide cells both constants were a median 2% above those of a method in VASP, whose static constant erred by about 25% against measured oxides. That one was 1.6 to 1.8 times too high for five of nine films with much La or Zr, and only 0.4 to 0.6 of the four highest measured constants, those of Nb₂O₅, SrTa₂O₆, LaLuO₃ and a bismuth borate.", "electronic_dielectric_constant": 2.19, "static_dielectric_constant": 4.04, "mean_born_charges_e": {"O": -1.57, "P": 3.36, "Si": 3.26}}, "run_times": ["r²SCAN+rVV10 relaxation, perturbation theory with a field and Allen–Feldman sums in our DFT code (102 atoms): 447 s on 16 vCPUs (AMD EPYC)."]}